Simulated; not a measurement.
{"formula": "YCoGa2", "space_group": "Pnma", "property": "relaxed structure and formation energy", "method": {"name": "r²SCAN", "program": "dft", "known_error": "On magnetic metals in our tests, it missed measured formation enthalpies by 0.08 eV per atom and volumes by 2% on average. Its competing phases and elements may have used any of our builds. Put on one zero, their energies agreed within 0.13 meV per atom in nine of ten, but about one magnetic run in fifty ended in another state."}, "notes": ["A learned potential took the relaxation's first steps, and DFT finished it. No distortion of lower symmetry was looked for, except any that an order of spins or orbitals brings, so the crystal may be unstable against one.", "The hull is built from a list of measured and predicted phases of these elements, in the same method. Most of those were relaxed by a learned potential and then loosely by DFT, which in a few left the potential's cell as it was.", "In our tests the cohesive energies of 22 transition metals missed by 0.4 eV per atom on average, and a compound carries its elements' errors in proportion.", "The states at the Fermi level are averaged over about 0.1 eV.", "The formation energy is relative to hcp Y (ferromagnetic in r²SCAN, unlike the real metal; the moments lower that metal by about 40 meV per Y atom), ferromagnetic fcc Co (lower in r²SCAN than its usual form) and α-Ga.", "r²SCAN puts the magnetic metals Cr, Fe and Co too low in energy beside many of their compounds, so one that has been made can seem unstable, most of all where that element is among its competing phases. In our tests, the formation energies of CoSb, Co₂P, Zr₂Co, HfCo₂, FeGe, FeSi and Cr₃Si lay about 0.1 to 0.2 eV per atom above measured ones, but those of Pt's alloys with Cr or Fe (CrPt₃, FePt, FePt₃ and Fe₃Pt) lay about as far below."], "caution": "Some of these results are doubtful; see the notes after them.", "values": {"formation_energy_eV_per_atom": -0.486, "energy_above_hull_meV_per_atom": 94, "cohesive_energy_eV_per_atom": 4.12, "band_gap_eV": 0.0, "states_at_fermi_level_per_eV_per_atom": 0.52, "unenhanced_sommerfeld_coefficient_mJ_per_K2_per_mol_of_atoms": 1.24, "density_g_per_cm3": 6.98, "volume_Å3_per_atom": 17.1, "magnetic_order": "antiferromagnetic", "kind_of_order_is_decided_in_this_method": true, "net_moment_μB_per_formula_unit": 0.0, "dimensions_of_bonding": 3, "is_polar": false, "nearest_neighbours_Å": {"Co–Ga": 2.45, "Y–Co": 2.9}, "neighbours": {"Y": "3 Co (2 at 2.90 and 1 at 3.14 Å), 10 Ga at 2.98 to 3.27 Å and 2 Y at 3.58 Å", "Co": "6 Ga (2 at 2.45, 2 at 2.48 and 2 at 2.53 Å) and 3 Y (2 at 2.90 and 1 at 3.14 Å)", "Ga": "3 Co (1 at 2.45, 1 at 2.48 and 1 at 2.53 Å), 4 Ga (1 at 2.55, 1 at 2.88 and 2 at 3.12 Å) and 5 Y at 2.98 to 3.27 Å"}, "shortest_distances_of_other_pairs_Å": {"Co–Co": 3.93}, "lowest_mixture_of_other_formulas": [{"formula": "YGa2", "space_group": "P6/mmm", "share_of_atoms": 0.75, "formation_energy_eV_per_atom": -0.773, "structure_is_from": "the Materials Project"}, {"formula": "Co", "share_of_atoms": 0.25}], "energy_above_that_mixture_meV_per_atom": 94}, "structure": {"cell": {"a": 7.455, "b": 6.601, "c": 5.558}, "sites": [["Y", "4c", 0.0373, 0.25, 0.1141], ["Co", "4c", 0.3787, 0.25, 0.8632], ["Ga", "8d", 0.1698, 0.0565, 0.603]], "relaxed_in": "r²SCAN", "before_relaxation": {"source": "a calculated one from the Alexandria database", "space_group": "Pnma", "cell": {"a": 7.423, "b": 6.74, "c": 5.548}, "sites": [["Y", "4c", 0.039, 0.25, 0.112], ["Co", "4c", 0.3807, 0.25, 0.8611], ["Ga", "8d", 0.1688, 0.055, 0.6031]]}}, "notes_on_the_results": {"notes": ["Another structure of this formula, one built by analogy with a form of GdCoGa₂, in space group Cmmm, lies 59 meV per atom below the crystal. That structure has a formation energy of −0.545 eV per atom and 17.9 Å³ per atom, and is listed with 8 atoms in its primitive cell. On its own mesh of k-points, that structure's gap is zero in r²SCAN.", "Only some starts reach its moments, and DFT often gives such a metal moments that the real one lacks, so this one's may not be real."]}, "run_times": {"relaxation_and_ground_state": ["The learned potential PET-OMat, first guess at the structure, which DFT may not use (16 atoms): 8 s on 4 vCPUs (Intel Xeon).", "r²SCAN single point, 4 runs (16 atoms): from 10 s (120 k-points, light settings) to 28 s (36 k-points, spin-polarised) on 4 vCPUs, summing to 83 s.", "r²SCAN single point, 17 runs: from 8 s (16 atoms, 120 k-points, spin-polarised, light settings) to 91 s (32 atoms, 4×4×4 k-mesh, spin-polarised, light settings) on 16 vCPUs, summing to 12 min.", "r²SCAN relaxation, 3 runs (16 atoms, 160 k-points): from 21 s (6 steps) to 97 s (spin-polarised, 6 steps) on 16 vCPUs (Intel Xeon), summing to 2.5 min.", "r²SCAN single point with band energies (16 atoms, 336 k-points, bands at 170 k-points, spin-polarised): 2.2 min on 16 vCPUs (Intel Xeon).", "Together these used 4.7 vCPU-hours."]}}